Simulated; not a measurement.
{"step": "HN(CH3)2* → N(CH3)2* + H*", "face": "β-Mo₂N(001)", "about": "Part of a network of reactions for the thermal atomic layer deposition of Mo2N on itself. The slab was cut from the crystal at rev-vdW-DF2's lattice (a = 4.244, c = 7.987 Å), and is 10.3 Å thick, with its lowest 67% of atoms held and Mo and N outermost. In rev-vdW-DF2 it had the lowest surface energy of 12 endings with the film's own formula, of 8 low-index faces that aren't polar, each in its smallest cell. In rev-vdW-DF2's tests of this slab with Cl, CO and an adatom, a finer k-mesh than the energies' moved an energy of adsorption by up to 0.03 eV (1.3%), a wider cell (where the site was the same) by 0.01 eV (0.4%), and more held layers by 0.01 eV (0.6%), where the percentages are of those energies' mean size. In rev-vdW-DF2 3.5% of the bulk crystal's phonon modes are imaginary, down to 125i cm⁻¹, so it may distort, though this slab didn't. By that functional's static energies this ending would take up more N wherever the film is stable, so a lone fragment here binds to a face that would probably be partly covered. Vibrations are taken on a rigid slab, so by the reduced mass the stretch of a bond to one of its N, other than H's, can be a quarter or more too low. The film is taken to be this form of the crystal, though it may grow in another, or be amorphous.", "method": "Plane-wave PAW DFT in our DFT code. rev-vdW-DF2 made the structures and vibrations, from starts that learned potentials proposed, and r²SCAN+rVV10, optB88-vdW and RPBE are single points on those structures. optB88-vdW is close kin to rev-vdW-DF2, so their agreement shows little, and RPBE has no dispersion, so it binds large fragments too weakly. A star marks what is adsorbed. Each fragment is alone in its cell on a clean face, where a film that grows is crowded and rough. Energies are electronic, with no zero-point energy unless they say so. The slab is Mo72N36, with its lowest 72 atoms held, in a cell of 1.08 nm² by 27.5 Å, with a dipole correction. Its k-mesh is 2×2 shifted for structures and 3×3 shifted for energies, which are extrapolated from a Gaussian smearing of 0.2 eV. Each energy had a search for lower electronic states. rev-vdW-DF2's also tested for a magnet, and the other methods have spin only where it found one. Wavenumbers are with the slab held still, so by the reduced mass the stretch of a bond to one of its atoms is too low, by up to about half where that atom is much the lighter. Reactants and products are each at their lowest found, and apart, from runs that aren't among those timed here. Free molecules and solids were relaxed in rev-vdW-DF2 too, in cells and meshes of their own, and each method has one cutoff for them and the slab. Atoms count as bonded within 1.22 times the sum of their covalent radii plus 0.1 Å, and hollows of different stacking aren't told apart.", "search": "The learned potential PET-MAD began 18 scans and 40 guesses with the bonds half made, and refined the lowest, which it also tried at 24 other places. Another learned potential climbed from 32 copies of the lowest tops. DFT tried 4 of the lowest paths, and a lower one may exist. Moves between sites and conformers are taken to be faster than the step. One calculator jumped between all these structures, which is the likely cause of any warning on its trajectory's energy.", "known_errors": ["Against 15 barriers of small molecules on Ru, Rh, Ir and NiAl, derived from measurements (three are those of functionals that match molecular beams, one of them RPBE), the mean absolute error was 0.41 eV (46% of the mean size) in rev-vdW-DF2, 0.50 (55%) in r²SCAN+rVV10, 0.35 (39%) in optB88-vdW and 0.16 (18%) in RPBE. On average rev-vdW-DF2 put the 7 from the gas 0.56 eV (77%) too low, the 5 splittings on the surface 0.29 eV (31%) too low and the 3 recombinations 0.28 eV (22%) too high. In rev-vdW-DF2, 29 differences between them of over 0.2 eV (0.87 on average) were 58% off, and 86% had the right sign. So rev-vdW-DF2 missed our pass mark (0.2 eV and 25%, with differences under 50% off and 85% right in sign). RPBE met it. Trends between faces are barely tested. No measured case had a halogen, a precursor or a large ligand, or was on Mo or a silicide.", "A random 162 steps were searched again on PET-MAD alone, about three times as hard and from another seed. In rev-vdW-DF2 its top was over 0.1 eV lower (about 14% of a typical barrier) in 24, and that much higher in 11. Only 10 of the lower ones were converged saddles that lead to the products, and those were at most 0.5 eV lower.", "As a test of the program alone, VASP made r²SCAN+rVV10 single points on the same structures for 1099 steps of smaller fragments without spin. Its barriers differed from our DFT code's by a mean 0.004 eV (0.6% of their mean size), and by at most 0.03."], "outcome": "The top is a saddle that was converged on DFT's forces, with a negative curvature along its mode. DFT relaxations from its two sides gave the structures before and after it. Those could stop at 0.05 eV/Å, so either may be a shelf and no true minimum.", "top_above_the_reactants_eV": {"rev-vdW-DF2": 1.02, "r²SCAN+rVV10": 1.09, "optB88-vdW": 1.08, "RPBE": 1.2, "range": "0.18 eV, 16% of their mean size (0.07 eV without RPBE)"}, "top_above_the_free_molecule_eV": {"rev-vdW-DF2": -0.49, "r²SCAN+rVV10": -0.54, "optB88-vdW": -0.49, "RPBE": 0.65, "range": "1.19 eV, 219% of their mean size (0.05 eV without RPBE)", "signs": "differ, but only by RPBE's"}, "reaction_energy_eV": {"rev-vdW-DF2": -0.06, "r²SCAN+rVV10": -0.07, "optB88-vdW": 0.0, "RPBE": 0.18, "range": "0.25 eV, of values near zero (0.07 eV without RPBE)", "signs": "differ, but only by RPBE's"}, "rates": {"about": "By transition-state theory, at kT/h over the highest in free energy of the top and the two sides, with no tunnelling, diffusion or count of equivalent paths. Where two fragments meet, a constant is per site, and is to be multiplied by both coverages. The adsorbate's atoms vibrate harmonically on a rigid slab, with imaginary modes and those under 50 cm⁻¹ raised to that, which understates the entropy of what is loosely bound.", "°C": [200, 300, 400], "forward": {"rev-vdW-DF2_zero_point_change_to_the_top_eV": -0.28, "rev-vdW-DF2_prefactor_over_the_top_at_300_°C_per_s": "6.4e+12", "log10_rate_constant_per_s": {"rev-vdW-DF2": [4.8, 6.3, 7.3], "r²SCAN+rVV10": [4.1, 5.7, 6.8], "optB88-vdW": [4.2, 5.8, 6.9], "RPBE": [2.8, 4.7, 6.0], "range": [2.0, 1.6, 1.3], "range_without_RPBE": [0.7, 0.6, 0.5]}}, "backward": {"rev-vdW-DF2_zero_point_change_to_the_top_eV": -0.04, "rev-vdW-DF2_prefactor_over_the_top_at_300_°C_per_s": "1.8e+13", "log10_rate_constant_per_s": {"rev-vdW-DF2": [2.1, 4.1, 5.5], "r²SCAN+rVV10": [1.3, 3.4, 4.9], "optB88-vdW": [2.1, 4.1, 5.5], "RPBE": [2.7, 4.6, 5.9], "range": [1.4, 1.2, 1.0], "range_without_RPBE": [0.8, 0.7, 0.6]}}, "from_the_gas": {"about": "Of an ideal gas that is trapped at every collision, and then either leaves or takes this step, on 15 sites a nm².", "collisions_per_site_and_s_at_10_Pa": [12000.0, 11000.0, 10000.0], "log10_chance_per_collision": {"rev-vdW-DF2": [0.0, 0.0, -0.1], "r²SCAN+rVV10": [0.0, 0.0, 0.0], "optB88-vdW": [0.0, 0.0, -0.1], "RPBE": [-9.4, -8.4, -7.6], "range": [9.4, 8.4, 7.6], "range_without_RPBE": [0.0, 0.0, 0.1]}}}, "in_rev-vdW-DF2": {"apart": {"HN(CH3)2*": "N to 1 Mo", "N(CH3)2*": "N to 2 Mo", "H*": "H to 4 Mo"}, "along_the_path": {"before": {"eV_against_the_top_on_the_structures_mesh": -1.03, "parting_N5–H6_Å": 1.03, "bonded": "N to 1 Mo"}, "top": {"eV_against_the_top_on_the_structures_mesh": 0.0, "parting_N5–H6_Å": 1.54, "bonded": "N to 1 Mo; H to 1 Mo"}, "after": {"eV_against_the_top_on_the_structures_mesh": -0.93, "parting_N5–H6_Å": 3.2, "bonded": "N to 1 Mo; H to 2 Mo"}}, "at_the_top": {"bonds_to_the_slab_Å": {"N5–Mo(s)": [2.16], "H6–Mo(s)": [2.06]}, "own_bonds_Å": {"C1–N5": 1.45, "N5–C7": 1.46}, "bader_charge_e": -0.44, "bader_charges_e": {"C1": 0.34, "N5": -1.02, "C7": 0.32}, "work_function_eV": {"clean": 4.15, "with_it": 3.77}, "d_band_centre_of_the_bonded_atoms_when_clean_eV": -0.3, "largest_move_of_a_slab_atom_Å": 0.1, "wavenumbers_cm-1": "1268i 69 107 130 189 222 254 289 349 516 666 876 943 1026 1066 1097 1140 1183 1329 1384 1409 1426 1431 1442 2631 2885 2914 2932 2959 3015", "structure_Å": "C1 0.00 0.00 2.40; H2 1.09 -0.03 2.54; H3 -0.24 0.91 1.77; H4 -0.49 0.22 3.37; N5 -0.53 -1.20 1.79; H6 -1.76 -0.67 1.04; C7 -0.90 -2.20 2.80; H8 -1.45 -3.02 2.34; H9 -1.53 -1.75 3.59; H10 0.01 -2.62 3.28; Mo(s) 0.09 -1.76 -0.20; Mo(s) -2.86 -1.75 -0.34"}}, "notes": ["No barrier was sought between the gas and its adsorbed state."], "run_times": ["a search for a fragment's poses with the learned potential PET-MAD (118 atoms): 500 s on 16 vCPUs (AMD EPYC).", "a search for a step's saddles with the learned potential PET-MAD (118 atoms): 1,638 s on 16 vCPUs (Intel Xeon).", "rev-vdW-DF2 search for a saddle and its ends in our DFT code, with the learned potential PET-MAD choosing the steps, 2 runs (118 atoms): 878 to 1,802 s each on 16 vCPUs (Intel Xeon).", "rev-vdW-DF2 relaxation of a slab in our DFT code (108 atoms): 56 s on 16 vCPUs (AMD EPYC).", "rev-vdW-DF2 single point on a slab in our DFT code, with a search for lower electronic states, 3 runs (108 to 118 atoms): 31 to 1,672 s each on 16 vCPUs (AMD EPYC, Intel Xeon).", "r²SCAN+rVV10 single point on a slab in our DFT code, with a search for lower electronic states, 2 runs (108 to 118 atoms): 227 to 313 s each on 16 vCPUs (AMD EPYC, Intel Xeon).", "optB88-vdW single point on a slab in our DFT code, with a search for lower electronic states, 2 runs (108 to 118 atoms): 95 to 112 s each on 16 vCPUs (AMD EPYC, Intel Xeon).", "RPBE single point on a slab in our DFT code, with a search for lower electronic states, 2 runs (108 to 118 atoms): 69 to 122 s each on 16 vCPUs (AMD EPYC, Intel Xeon).", "searches for saddles and their ends with a learned potential, and not DFT (118 atoms): 16 s on one shared H100.", "rev-vdW-DF2 force constants of an adsorbate by finite differences in our DFT code, 2 runs (118 atoms): 1,149 to 2,005 s each on 16 vCPUs (Intel Xeon)."]}